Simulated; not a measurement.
{"formula": "Mg4Au3", "space_group": "R-3m", "property": "orbital make-up of the electronic states", "method": {"name": "r²SCAN, with Löwdin's projections of the states", "program": "our DFT code", "known_error": "In our tests on 61 crystals, our DFT code and VASP agreed within 0.05 eV on a centre and 1 point on a share nine times in ten, but another choice of orbitals often changes a share by 10 to 60% of itself, and typically moves a centre by 0.1 eV, or by 0.3 for an early metal's d and 0.7 for a metal's p."}, "notes": ["Our DFT code projects the states on free atoms' orbitals, made orthogonal by Löwdin's method, and our own script averages over energy, so counts and shares are approximate.", "A shell's centre is the mean energy of the middle 80% of its filled states, over all its element's atoms, and its marks are the means around their 10% and 90% points. Its count includes its share of the bonds, so a formally empty shell has one too.", "Energies are from the Fermi level, and states are counted down to −12 eV. A shell may have gaps between its marks, so its centre is a mean and needn't be a level. Weight in a distant band can pull a mark far out, and the centre too.", "Densities of states are of both spins, and are converged to about 5%, except beside narrow peaks and in dips. Those at the Fermi level are averaged over about 0.1 eV, so beside a steep edge they take in its tail.", "These states are calculated without spin–orbit coupling, which would split Au 5d."], "caution": "Some of these results are doubtful; see the notes after them.", "structure": {"cell": {"a": 4.584, "c": 22.065}, "sites": [["Mg", "6c", 0, 0, 0.1273], ["Mg", "6c", 0, 0, 0.3781], ["Au", "3a", 0, 0, 0], ["Au", "6c", 0, 0, 0.2505]], "relaxed_in": "r²SCAN", "starting_structure": "a calculated one from the Alexandria database"}, "values": {"filled_shells": {"Au 5d": {"electrons_per_atom": 9.8, "centre_eV": -5.2, "lower_mark_eV": -6.1, "upper_mark_eV": -4.2}}, "states_at_the_fermi_level_per_eV_per_atom": 0.26, "mean_states_per_eV_per_atom_in_ranges_from_the_fermi_level": {"−1.5 to 0 eV": 0.3, "−0.3 to 0 eV": 0.25, "0 to 0.3 eV": 0.27, "0 to 1.5 eV": 0.29}, "shares_at_the_fermi_level_percent": {"Au 5d": 6, "the rest": 94}, "states_at_the_fermi_level_per_eV_per_atom_of_its_element": {"Au 5d": 0.034}}, "ground_state": {"method": "r²SCAN", "program": "our DFT code", "energy_above_hull_meV_per_atom": 4, "magnetic_order": "none"}, "notes_on_the_results": {"notes": ["Within 1.5 eV of the Fermi level the density of states, per eV and atom and averaged over about 0.1 eV, is highest (0.34) at −0.60 eV. Within 1.5 eV of the Fermi level it is lowest (0.25) at −0.10 eV.", "The rest of the states lies in shells that aren't named, such as most elements' outer s, or in no orbital, as between the atoms. At the Fermi level it is so large that the named shells are a poor description. Most metals' empty p shells aren't projected on, so their neighbours' counts and shares take in part of that weight."]}, "run_times": {"this_property": ["Our DFT code, r²SCAN single point with density of states (7 atoms, 9×9×9 k-mesh, 17×17×17 k-mesh for the density of states): 18 s on 16 vCPUs (AMD EPYC)."]}}